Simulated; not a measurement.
{"formula": "LiTl3Np2Se6", "space_group": "C2/m", "property": "magnetic ground state among collinear orders", "method": {"name": "r²SCAN+rVV10", "program": "dft", "known_error": "On compounds of Ce, Yb and the actinides in our tests, it told rightly whether a magnet has a net moment or is an antiferromagnet in 29 of 41, and gave moments to 30 of 43 that have no magnetic order."}, "notes": ["The moments are spins alone, and a site's is that within a sphere whose radius is about 0.4 of its atom's shortest bond.", "A label such as Se1 counts that element's sites, in the structure's order.", "A partly filled 5f shell has several states in r²SCAN, and a calculation can end in one that is up to 0.1 eV per atom above the lowest, with another gap and another ranking of the magnetic orders.", "The moments on neptunium are the spins alone, without the orbital moment, which opposes the spin and is usually as large or larger. The real moments on neptunium, and their order, may be quite different, or they may vanish.", "r²SCAN puts the filled 5f levels of neptunium too high and the empty ones too low, so the real gap may be much wider than r²SCAN's. The ground state leaves out spin–orbit coupling, which may narrow or close its gap."], "caution": "Some of these results are doubtful; see the notes after them.", "structure": {"cell": {"a": 7.146, "b": 12.4, "c": 8.004, "beta": 107.07}, "sites": [["Li", "2a", 0, 0, 0], ["Tl", "2d", 0, 0.5, 0.5], ["Tl", "4h", 0, 0.1616, 0.5], ["Np", "4g", 0, 0.3329, 0], ["Se", "4i", 0.2743, 0, 0.801], ["Se", "8j", 0.2416, 0.1727, 0.2082]], "relaxed_in": "r²SCAN+rVV10", "starting_structure": "a calculated one from the Alexandria database"}, "values": {"magnetic_order": "antiferromagnetic", "kind_of_order_is_decided_in_this_method": true, "net_moment_μB_per_formula_unit": 0.0, "site_moments_μB": {"Np": [3.06, -3.06], "Se1": [0.07, -0.07], "Se2": [0.06, -0.06]}, "list_of_orders": [{"order": "the ground state's order (spins opposed in none of the Np–Np pairs at 4.12 Å, none at 4.14 Å and all at 8.00 Å)", "energy_meV_per_magnetic_atom": -2.4}, {"order": "parallel spins", "energy_meV_per_magnetic_atom": 0}, {"order": "spins opposed in none of the Np–Np pairs at 4.12 Å, all at 4.14 Å and all at 8.00 Å", "energy_meV_per_magnetic_atom": 1.0}, {"order": "spins opposed in none of the Np–Np pairs at 4.12 Å, all at 4.14 Å and none at 8.00 Å", "energy_meV_per_magnetic_atom": 1.3}, {"order": "spins opposed in all of the Np–Np pairs at 4.12 Å, none at 4.14 Å and all at 8.00 Å", "energy_meV_per_magnetic_atom": 1.9}]}, "ground_state": {"method": "r²SCAN+rVV10", "program": "dft", "energy_above_hull_meV_per_atom": null}, "notes_on_the_results": {"notes": ["By their coarse meshes of k-points, the list's energies can be several meV off.", "Spins are parallel out to 7.15 Å, and opposed in all of the Np–Np pairs at 8.01 Å and in none at 8.26 Å. The spins form alternating (001) layers, 7.7 Å apart.", "This is the lowest state found from 12 collinear starts. The list's distances and energies, per Np, are from rougher runs with fewer k-points, on the structure relaxed from parallel spins. With the full k-points, and relaxed only where that promised a gain, this state lies 2.4 meV per Np below parallel spins. Relaxing this order promised next to no gain, so its structure is the one to which the parallel start relaxed. The list leaves out further states, from +1.3 up.", "The f electrons can settle in several states here, and a plain start needn't reach the lowest. So after a first relaxation and search of the magnetic orders, the DFT code searched for it, on coarse settings and with no symmetry imposed. The r²SCAN+rVV10 structure and order were then found again, starting from that search's orbitals. A lower state may still exist, as in a larger cell. The starts and orders that this record tells of are the second search's. Each search of the orbitals was also tried with a negligible U, of 10⁻⁶ eV, which can change where it ends. The crystal isn't compared with competing phases, since their orbitals weren't searched in that way. The ground state wasn't run with spin–orbit coupling, since such a run can't be started from chosen orbitals here."]}}